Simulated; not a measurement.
{"formula": "EuCu2Ga3", "space_group": "P6/mmm", "property": "Bader charges", "method": {"name": "r²SCAN, with Bader's analysis of the density", "program": "our DFT code", "known_error": "In our tests on over 100 crystals, our DFT code's and VASP's mean charges of an element differed by 0.01 e in the median, and by about 0.3 e at most, in perchlorates, where our DFT code's match a calculation with all the electrons."}, "notes": ["A Bader charge is not an oxidation state: in a salt it's usually smaller, and in an alloy it also counts how the atoms share the space.", "Our own script averages the atoms' charges, and gives any maximum of the density on a bond between two like atoms of a non-metal or metalloid to those atoms.", "Electrons between the atoms, as in an electride, count as an atom's unless the density has a maximum there.", "The remaining notes are on the crystal's structure and ground state.", "r²SCAN puts Eu's filled 4f levels too high, which narrows the gap of a compound of divalent Eu or closes it, and its volume can be 5% too small. It also binds trivalent Eu too weakly, by about 0.6 eV for each Eu atom beyond its usual error, in our test against measurement.", "r²SCAN can choose the wrong magnetic order in a metal."], "values": {"mean_charges_e": {"Eu": 1.3, "Cu": -0.33, "Ga": -0.22}, "mean_basin_volumes_Å3": {"Eu": 19.3, "Cu": 14.7, "Ga": 17.6}}, "structure": {"cell": {"a": 5.37, "c": 4.061}, "sites": [["Eu", "1a", 0, 0, 0], ["Cu", "2c", "1/3", "2/3", 0], ["Ga", "3g", 0.5, 0, 0.5]], "relaxed_in": "r²SCAN", "starting_structure": "a calculated one from the Open Quantum Materials Database"}, "ground_state": {"method": "r²SCAN", "program": "our DFT code", "energy_above_hull_meV_per_atom": 20, "magnetic_order": "antiferromagnetic"}, "run_times": {"this_property": ["Our DFT code, r²SCAN single point with Bader charges (12 atoms, 486 k-points, spin-polarised): 18 s on 16 vCPUs (Intel Xeon)."]}}